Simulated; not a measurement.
{"formula": "Sr2AcUS6", "space_group": "P2_1/c", "property": "magnetic ordering temperature, exchange couplings and magnons", "method": {"name": "r²SCAN+rVV10 fit to collinear orders' energies, with a classical Monte Carlo", "program": "The DFT code and UppASD 6.0.2", "known_error": "Our tests had too few crystals with such spins to give its error."}, "notes": ["The couplings are from the energies of collinear orders, with the relaxed crystal held. 13 runs were made, in cells of up to 40 atoms. The k-meshes have 12 to 24 points.", "The Curie–Weiss temperature is much rougher than an ordering temperature, and can have the wrong sign where couplings compete.", "With the same couplings, quantum spins S would have mean-field and Curie–Weiss temperatures (S + 1)/S times as large as these classical ones.", "The remaining notes are on the crystal's structure and ground state.", "A partly filled 5f shell has several states in r²SCAN, and a calculation can end in one that is up to 0.1 eV per atom above the lowest, with another gap and another ranking of the magnetic orders.", "The ground state's moments on uranium are the spins alone, without the orbital moments that spin–orbit coupling brings. The real moments on uranium, and their order, may be quite different, or they may vanish.", "r²SCAN puts the filled 5f levels of uranium too high and the empty ones too low, so the real gap may be much wider than r²SCAN's.", "With spin–orbit coupling a gap in r²SCAN+rVV10 is usually too narrow, so it needn't be nearer the real one than the gap without.", "r²SCAN+rVV10 can choose the wrong magnetic order, or give one to a crystal that really has none."], "caution": "Some of these results are doubtful; see the notes after them.", "structure": {"cell": {"a": 7.041, "b": 7.617, "c": 12.447, "beta": 123.85}, "sites": [["Sr", "4e", 0.2801, 0.0831, 0.7502], ["Ac", "2a", 0, 0, 0], ["U", "2d", 0.5, 0, 0.5], ["S", "4e", 0.132, 0.0545, 0.2674], ["S", "4e", 0.2678, 0.6773, 0.067], ["S", "4e", 0.4082, 0.2067, 0.0752]], "relaxed_in": "r²SCAN+rVV10", "starting_structure": "a calculated one from the Alexandria database"}, "values": {"neel_temperature_K": null}, "ground_state": {"method": "r²SCAN+rVV10", "program": "dft", "energy_above_hull_meV_per_atom": 59, "magnetic_order": "antiferromagnetic"}, "notes_on_the_results": {"notes": ["The fit is too poor for any of the figures below to be given as a value. Such a misfit comes from couplings of more than two spins, from orbitals that are filled differently in different orders, or from longer couplings than could be fitted.", "They are fitted to E = −Σ J e·e over pairs of unit vectors, so a positive J favours parallel spins. There are 4 couplings, out to 7.6 Å, which take in those of longer bonds. Of the couplings, 3 are too small to tell from none, and taken as none. The fit misses the energies by 0.34 meV per spin, where those energies span 1.1 meV per spin. The spins are U 1.0 μB, by the orders' net moments. Spin–orbit coupling is left out, and the functional describes the f moments of U badly, so what follows may be far from the truth.", "The chief couplings in meV, each with the first atom's number of such neighbours and how their spins lie: U–U −0.28 (2 at 7.04 Å, opposed).", "All of one atom's couplings add up to: U +0.56 meV. In such a sum each counts as positive where it favours this order. In the model, parallel spins lie 0.56 meV per spin above this order, with the structure held.", "In the model this order is stable against every small turn, so no spiral, canting or other order lies lower.", "In a classical Monte Carlo (UppASD) it orders at 0.05 K, against 2.2 K in mean field. Its couplings of over a twentieth of the strongest join the spins only into chains. The Monte Carlo's figure then rests on what little holds the order together, and on the shape of the sample that was simulated, so it isn't given as a value. Whether and where the real crystal orders would also depend on quantum fluctuations and on the anisotropy, which is left out. The Curie–Weiss temperature is −2.2 K for these classical spins.", "Magnons, by UppASD's linear spin-wave theory without anisotropy: their band is 1.1 meV wide, and long waves travel at 1.2 km/s in the fastest direction. The long waves' speed in the slowest direction couldn't be settled.", "The remaining notes are on the crystal's structure and ground state.", "The spins lie 7.0 Å or more apart and hardly couple, so they would be paramagnetic at all but the lowest temperatures.", "The ground state's band edges weren't searched for again with spin–orbit coupling, so its gap with that may be too wide."]}, "run_times": {"this_property": ["r²SCAN+rVV10 single point, 13 runs (spin-polarised): from 45 s to 2.9 min (both of those: 40 atoms, 12 k-points) on 16 vCPUs, summing to 26 min.", "UppASD, classical Heisenberg Monte Carlo temperature scan with the model's ground state and spin waves (4 spins and 4 couplings per cell, supercells of some thousands of spins): 24 s on 16 vCPUs (AMD EPYC).", "Together these used 7.0 vCPU-hours."]}}